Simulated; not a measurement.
{"formula": "Mn4GaAl3", "space_group": "Pmmm", "property": "electric field gradients and quadrupole couplings", "method": {"name": "r²SCAN", "program": "dft", "known_error": "In our tests on 74 crystals, none a known magnet or with a U, 83 quadrupole couplings lay typically 10% from the measured ones, but small ones can be far off, and in four salts with nearly degenerate d orbitals Fe's Mössbauer splittings were mostly 1.6 to 3 times too large."}, "notes": ["The gradients are for atoms at rest. Vzz is the tensor's principal value of largest size. A coupling is the size of eQVzz/h, for the isotope's tabulated quadrupole moment Q (Stone, IAEA, INDC(NDS)-0833, 2021). A site's number counts its element's sites in the structure's order.", "The gradients are those of the magnetic state, whose order, uneven filling of the orbitals or slight distortion can give a site a gradient or an asymmetry that the structure's symmetry forbids. Where it makes a site's atoms differ, the largest is given. An NQR line leaves out the hyperfine field of that order, which would split it.", "The remaining notes are on the crystal's structure and ground state.", "r²SCAN can give a metal moments that are too large, or that the real one lacks, and can choose the wrong order.", "r²SCAN's large moments on Mn made several metals' volumes over 5% too large in our tests."], "caution": "Some of these results are doubtful; see the notes after them.", "structure": {"cell": {"a": 3.614, "b": 3.927, "c": 7.858}, "sites": [["Mn", "1a", 0, 0, 0], ["Mn", "1c", 0, 0, 0.5], ["Mn", "2r", 0, 0.5, 0.2491], ["Ga", "1f", 0.5, 0.5, 0], ["Al", "1h", 0.5, 0.5, 0.5], ["Al", "2s", 0.5, 0, 0.252]], "relaxed_in": "r²SCAN", "starting_structure": "a calculated one from the Alexandria database"}, "values": {"sites": {"Mn1": {"Vzz_1e21_V_per_m2": 5.34, "asymmetry": 0.28, "isotope": "55Mn", "quadrupole_coupling_size_MHz": 42.6, "highest_NQR_line_MHz": 12.6}, "Mn2": {"Vzz_1e21_V_per_m2": 4.96, "asymmetry": 0.01, "isotope": "55Mn", "quadrupole_coupling_size_MHz": 39.5, "highest_NQR_line_MHz": 11.9}, "Mn3": {"Vzz_1e21_V_per_m2": 5.17, "asymmetry": 0.14, "isotope": "55Mn", "quadrupole_coupling_size_MHz": 41.3, "highest_NQR_line_MHz": 12.3}, "Ga": {"Vzz_1e21_V_per_m2": -2.49, "asymmetry": 0.01, "isotope": "69Ga", "quadrupole_coupling_size_MHz": 10.3, "highest_NQR_line_MHz": 5.14}, "Al1": {"Vzz_1e21_V_per_m2": -0.67, "asymmetry": 0.03, "Vzz_axis": "along a", "isotope": "27Al", "quadrupole_coupling_size_MHz": 2.38, "highest_NQR_line_MHz": 0.715}, "Al2": {"Vzz_1e21_V_per_m2": -1.12, "asymmetry": 0.03, "Vzz_axis": "along a", "isotope": "27Al", "quadrupole_coupling_size_MHz": 3.99, "highest_NQR_line_MHz": 1.2}}}, "ground_state": {"method": "r²SCAN", "program": "dft", "energy_above_hull_meV_per_atom": 0, "magnetic_order": "antiferromagnetic"}, "notes_on_the_results": {"notes": ["By Löwdin's projections, Al1's p orbital along the axis of Vzz holds 0.94 electrons, and the two across it 0.82 each on average; Al2's p orbital along the axis of Vzz holds 0.95 electrons, and the two across it 0.80 each on average. These counts move charge from anions to cations, so they compare only between sites with like neighbours, and to about 0.03 electron. In our tests an imbalance of under 0.2 electron followed the gradient poorly.", "At Mn1, Mn2, Mn3 and Ga, a coarser mesh of k-points may change the gradient by up to a quarter, or by 0.04 × 10²¹ V/m² where it is small.", "The remaining notes are on the crystal's structure and ground state.", "Against the structure on which the magnetic orders were first compared, the lowest one's relaxation strains the crystal by up to 2.9%."]}, "run_times": {"this_property": ["r²SCAN single point with electric field gradients, 2 runs (16 atoms, spin-polarised): 20 s (400 k-points) and 33 s (768 k-points) on 16 vCPUs (AMD EPYC).", "r²SCAN single point (16 atoms, 400 k-points, spin-polarised): 26 s on 16 vCPUs (AMD EPYC).", "Together these used 21 vCPU-minutes."]}}